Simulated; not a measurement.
{"formula": "CaPtF6", "space_group": "R-3", "property": "dielectric response", "method": {"name": "r²SCAN perturbation theory, at 0 K", "program": "dft", "known_error": "In our tests against measurements, in r²SCAN, electronic permittivities under 5, in transition metals' compounds, were typically 10% off (4 crystals), and static ones under 20 were 4% off (85, mostly measured at room temperature)."}, "notes": ["The indices and the reflectance, at normal incidence, hold well below the gap and above the vibrations, and the polarisability is by Clausius and Mossotti's relation. A single permittivity is a mean over directions, and the single index and the reflectance follow from the mean electronic permittivity. The principal indices are listed lowest first, and the birefringence is their spread.", "Tensors have x along a and y in the plane of a and b, and a Born tensor is that of the atom at its site's listed position, with a row for each direction of the field.", "The listed frequencies are harmonic, at Γ and transverse, with each degenerate set given once. Stability away from Γ wasn't calculated.", "The values leave out spin–orbit coupling.", "The remaining notes are on the crystal's structure and ground state.", "In our tests on compounds of Rh, Ir, Pd, Pt or Au with oxygen or a halogen, the gap in r²SCAN was typically 30 to 50% narrower than HSE06's, which may itself be too wide.", "With spin–orbit coupling a gap in r²SCAN is usually too narrow, so it needn't be nearer the real one than the gap without."], "structure": {"cell": {"a": 5.227, "c": 14.859}, "sites": [["Ca", "3a", 0, 0, 0], ["Pt", "3b", 0, 0, 0.5], ["F", "18f", 0.0328, 0.3677, 0.2437]], "relaxed_in": "r²SCAN", "starting_structure": "a measured one from the Crystallography Open Database"}, "values": {"static_permittivity": 4.7, "electronic_permittivity": 2.42, "ionic_permittivity": 2.28, "refractive_index": 1.55, "principal_refractive_indices": [1.546, 1.546, 1.572], "birefringence": 0.026, "reflectance_below_the_gap": 0.047, "electronic_polarisability_Å3_per_formula_unit": 8.97, "static_permittivity_tensor": [[4.54, 0, 0], [0, 4.54, 0], [0, 0, 5.03]], "electronic_permittivity_tensor": [[2.39, 0, 0], [0, 2.39, 0], [0, 0, 2.47]], "born_charges_e": [{"site": "Ca", "mean": 2.69, "tensor": [[2.55, -0.42, 0], [0.42, 2.55, 0], [0, 0, 2.95]]}, {"site": "Pt", "mean": 3.06, "tensor": [[3.03, 0.14, 0], [-0.14, 3.03, 0], [0, 0, 3.12]]}, {"site": "F", "mean": -0.96, "tensor": [[-0.92, -0.39, 0.53], [-0.48, -0.94, 0.57], [0.55, 0.49, -1.01]]}], "infrared_active_frequencies_cm-1": [185, 190, 225, 258, 310, 313, 561, 568], "permittivity_that_each_adds": [0.71, 0.4, 0.03, 0.02, 0.21, 0.29, 0.4, 0.22], "other_optical_frequencies_cm-1": [107, 173, 218, 229, 594, 621], "highest_polar_longitudinal_frequency_cm-1": 648}, "ground_state": {"method": "r²SCAN", "program": "dft", "energy_above_hull_meV_per_atom": 0, "magnetic_order": "none"}, "notes_on_the_results": {"notes": ["Of the 2.28 that the ions add to the mean permittivity, 0.71 comes from the vibration at 185 cm⁻¹ (kinetic energy 58% Ca and 35% F), 0.40 from that at 190 cm⁻¹ (52% Ca and 46% F) and 0.40 from that at 561 cm⁻¹ (83% F and 17% Pt). The polar vibrations' mean frequency, weighted by what each adds and taken over inverse squares, is 240 cm⁻¹.", "The lowest optical vibration's kinetic energy is 100% F, and the highest one's 100% F.", "The structure's symmetry forbids piezoelectricity."]}, "run_times": {"this_property": ["r²SCAN DFPT Γ-point phonons, permittivity and Born charges with their ground state (8 atoms, 98 k-points): 59 s on 16 vCPUs (AMD EPYC)."]}}